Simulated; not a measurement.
{"formula": "HoCrO4", "space_group": "I4_122", "property": "band gap and magnetic moments under pressure", "method": {"name": "r²SCAN+U (U = 1 eV on Cr), from cells of slightly less and more volume with the shape and atoms relaxed, at 0 K", "program": "our DFT code", "known_error": "In our tests of r²SCAN on nine mostly stiff crystals without moments, the gap's dE/d ln V was on average 1.0 eV from the measured one and its dE/dP 7 meV per GPa, though a soft crystal's error per GPa can be many times that, and those tests say nothing of a magnet's slopes; none of those tests used our PAW files with 4f in the core."}, "notes": ["With 4f held in the core, the band edges are those of the other electrons, and the real crystal may have a 4f level between them.", "The remaining notes are on the crystal's structure and ground state.", "Ho is calculated as trivalent, with its 4f electrons held in the core, so their moment and levels are left out. Its PAW file is pslibrary's, regenerated with an added f projector that was set by agreement with VASP.", "r²SCAN+U can choose the wrong magnetic order, or give one to a crystal that really has none.", "With a U, an order of the d orbitals can distort a crystal far more than it really does."], "caution": "Some of these results are doubtful; see the notes after them.", "values": {"gap_slope_with_pressure_meV_per_GPa": 1.8, "gap_slope_with_log_volume_eV": -0.26, "least_direct_gap_slope_with_log_volume_eV": 0.15, "log_moment_slope_with_log_volume": 0.39, "hydrostatic_bulk_modulus_GPa": 143}, "structure": {"cell": {"a": 7.074, "c": 6.211}, "sites": [["Ho", "4a", 0, 0, 0], ["Cr", "4b", 0, 0, 0.5], ["O", "16g", 0.0049, 0.6835, 0.925]], "relaxed_in": "r²SCAN+U (U = 1 eV on Cr)", "starting_structure": "a measured one from the Crystallography Open Database"}, "ground_state": {"method": "r²SCAN+U", "program": "our DFT code", "energy_above_hull_meV_per_atom": 0, "band_gap_eV": 0.38, "magnetic_order_without_4f_moments": "ferromagnetic"}, "notes_on_the_results": {"notes": ["With 1% less and more volume (steps of 0.01 in ln V), and the shape and atoms relaxed, in the same magnetic order, the pressure changes by +1.47 and −1.39 GPa, which is a bulk modulus of 143 GPa. Each 1% of volume changes a by 0.40% and c by 0.20%.", "The r²SCAN+U gap changes by +3 meV when squeezed and by −2 meV when stretched, so dE/d ln V is −0.26 eV and dE/dP is 1.8 meV per GPa.", "The least direct gap changes by −1 meV when squeezed and by +2 meV when stretched, so its dE/d ln V is 0.15 eV and its dE/dP is −1.1 meV per GPa.", "The integral of the spin density's size, which is 0.21 μB per atom, changes by −0.40% when squeezed and by +0.39% when stretched, so d ln m/d ln V is 0.39. The net moment doesn't change.", "A slope of under 1 eV in the volume is within the method's error, so even its sign is unsure.", "The remaining notes are on the crystal's structure and ground state.", "The crystal's structure is within 0.1 Å of space group I4_1/amd.", "The crystal's relaxation began in space group I4_1/amd with 12 atoms in the primitive cell, and didn't keep that symmetry.", "In our tests on oxides of tetravalent or pentavalent Cr, so narrow a gap in r²SCAN with a U was typically a quarter of HSE06's. So it may be several times too narrow, though the only one that we could set against measurement was too wide."]}, "run_times": {"this_property": ["Our DFT code, r²SCAN+U relaxation in a fixed cell, 5 runs (12 atoms, 256 k-points, spin-polarised): from 13 s (1 step) to 37 s (4 steps) on 16 vCPUs (AMD EPYC), summing to 1.9 min.", "Our DFT code, r²SCAN+U single point with band energies, 3 runs (12 atoms, 256 k-points, bands at 42 k-points, spin-polarised): 18 to 20 s each on 16 vCPUs (AMD EPYC), summing to 56 s.", "Together these used 45 vCPU-minutes."]}}